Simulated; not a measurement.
{"formula": "AgNb(PO4)2", "space_group": "C2/m", "property": "lattice thermal conductivity", "of": {"temperature_K": 300}, "method": {"name": "harmonic phonons by finite displacements in r²SCAN", "program": "Our DFT code for the forces and phonopy 4.13 for the interpolation, with our own scripts for the force constants and sums", "known_error": "In our tests of r²SCAN, 11 of 136 crystals with a measured structure had an imaginary mode, and in 7 crystals whose lowest mode was at 20i to 73i cm⁻¹, VASP's lay within 9 cm⁻¹ of it."}, "notes": ["Wavevectors q are in the reciprocal axes of the conventional cell.", "The remaining notes are on the crystal's structure and ground state.", "r²SCAN puts Cu's and Ag's filled d levels too high, so such a compound's gap is typically 0.8 to 1.5 eV too narrow, and can close."], "structure": {"cell": {"a": 8.635, "b": 5.275, "c": 8.038, "beta": 98.95}, "sites": [["Ag", "2a", 0, 0, 0], ["Nb", "2c", 0, 0, 0.5], ["P", "4i", 0.3177, 0, 0.2892], ["O", "4i", 0.1997, 0, 0.4176], ["O", "4i", 0.2401, 0, 0.1112], ["O", "8j", 0.076, 0.2647, 0.6672]], "relaxed_in": "r²SCAN", "starting_structure": "a calculated one from the Alexandria database"}, "values": {"conductivity_W_per_m_K": null}, "ground_state": {"method": "r²SCAN", "program": "our DFT code", "energy_above_hull_meV_per_atom": 16, "magnetic_order": "none"}, "notes_on_the_results": {"notes": ["No conductivity was calculated, since the Boltzmann equation needs every phonon to be real.", "There are imaginary modes at 1 of the 6 wavevectors that were calculated. The lowest calculated mode is 43i cm⁻¹ at the zone-boundary point q = (1, 0, 0). It has 98% of its kinetic energy on O. O moves furthest. So the crystal would distort at 0 K, unless zero-point motion prevents it. Heat can make such a structure stable, which harmonic phonons can't show."]}, "run_times": {"this_property": ["Our DFT code, r²SCAN single point, 27 runs (12 atoms, 128 k-points): 16 to 30 s each on 4 vCPUs (AMD EPYC), summing to 11 min.", "Our DFT code, r²SCAN single point, 74 runs (24 atoms, 64 k-points): 9 to 20 s each on 16 vCPUs (AMD EPYC), summing to 18 min.", "Our DFT code, r²SCAN DFPT permittivity and Born charges with their ground state (12 atoms, 96 k-points, further k-points of its own for the field's response): 17 s on 16 vCPUs (AMD EPYC).", "phonopy, phonon spectrum and thermal properties from given force constants (12 atoms): 4 s on 4 vCPUs (AMD EPYC).", "phonopy, phonon density of states from given force constants (12 atoms): 2 s on 4 vCPUs (AMD EPYC).", "Together these used 5.7 vCPU-hours."]}}